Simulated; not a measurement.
{"material": "amorphous Ga₂₇Si₁₉Sb₈Te₄₆", "nominal_atomic_percent": {"Ga": 27.0, "Sb": 8.0, "Si": 19.0, "Te": 46.0}, "how_its_cells_were_made": "A learned potential (a NEP) cooled 6 melts of about 100 atoms (starting temperature 1200 K) at 0.7 K/ps, under 0.3 GPa, and another, PET-MAD, annealed them. VASP, in r²SCAN+rVV10 without spin, then relaxed each glass's atoms and volume at 0 K. The melts were cooled under a load, which was chosen to bring six trial glasses near their measured densities. So fast a quench leaves more disorder than a real glass has, and the composition may really crystallise or unmix.", "cell": "Number 2 of 6. One cell's values scatter about the glass's.", "atoms_in_the_cell": {"Ga": 28, "Sb": 8, "Si": 19, "Te": 47}, "structure": {"method": "A learned potential's quench, last relaxed in r²SCAN+rVV10 by our DFT code.", "cubic_cell_side_angstrom": 14.684, "positions_angstrom": {"Ga": [[3.9, 7.6, 3.07], [7.47, 8.93, 1.26], [4.51, 0.26, 2.42], [8.03, 13.25, 2.67], [12.73, 10.55, 12.78], [8.24, 5.26, 2.74], [11.19, 5.37, 5.25], [4.14, 11.09, 1.01], [12.75, 13.31, 9.33], [10.56, 4.69, 10.46], [4.19, 12.39, 10.15], [7.88, 3.5, 7.1], [10.18, 12.36, 5.99], [13.86, 8.62, 5.79], [6.3, 9.53, 7.59], [6.77, 6.12, 11.93], [6.16, 0.22, 11.33], [10.39, 8.97, 3.88], [3.51, 4.07, 5.46], [10.27, 1.24, 12.05], [1.91, 0.22, 4.96], [13.1, 2.12, 9.54], [9.54, 8.26, 12.2], [14.46, 1.41, 1.94], [14.25, 6.48, 13.05], [1.25, 8.97, 14.46], [10.08, 10.36, 9.52], [4.01, 11.28, 4.88]], "Sb": [[3.02, 6.72, 8.61], [13.65, 3.84, 13.07], [2.06, 0.57, 9.18], [1.33, 6.76, 2.61], [6.55, 10.51, 5.16], [7.29, 5.56, 14.67], [13.0, 4.69, 7.01], [4.53, 3.12, 10.37]], "Si": [[2.65, 10.51, 6.72], [3.15, 2.22, 2.25], [4.72, 6.06, 4.74], [11.37, 3.42, 8.57], [6.15, 4.54, 3.69], [1.12, 14.04, 7.06], [11.99, 8.84, 9.58], [7.97, 9.08, 9.24], [10.78, 7.07, 10.49], [8.89, 6.92, 9.04], [10.4, 12.87, 2.36], [7.05, 3.34, 9.4], [2.07, 2.52, 4.3], [0.78, 11.73, 7.39], [11.39, 13.78, 0.41], [14.57, 11.67, 9.57], [8.19, 5.09, 10.34], [13.82, 9.77, 10.77], [3.44, 9.96, 2.98]], "Te": [[13.71, 11.2, 5.7], [4.55, 4.24, 1.72], [1.65, 12.98, 11.0], [6.02, 2.62, 5.34], [2.36, 4.15, 7.79], [10.08, 2.08, 6.85], [10.18, 9.79, 6.3], [1.86, 6.36, 14.55], [14.64, 4.03, 10.47], [12.7, 0.35, 11.42], [6.92, 0.67, 1.66], [13.5, 0.39, 7.42], [13.43, 7.35, 8.04], [1.89, 8.16, 5.96], [7.67, 13.11, 5.39], [6.94, 8.78, 11.63], [1.6, 2.22, 0.26], [10.75, 3.72, 12.9], [10.25, 12.87, 8.64], [12.48, 7.32, 3.88], [6.86, 11.44, 0.96], [4.82, 14.62, 8.8], [9.33, 14.18, 13.68], [11.52, 13.94, 4.36], [9.44, 7.52, 0.03], [3.16, 10.32, 13.35], [13.22, 8.49, 14.42], [8.88, 6.02, 6.6], [5.33, 7.56, 0.52], [3.97, 10.05, 8.92], [10.16, 10.82, 12.25], [8.01, 7.81, 3.55], [0.69, 13.66, 2.85], [4.3, 13.9, 4.88], [4.2, 5.73, 11.38], [10.98, 10.48, 1.88], [5.99, 12.41, 11.97], [0.88, 7.98, 11.21], [13.48, 12.6, 14.22], [8.34, 1.17, 10.09], [0.94, 9.63, 2.41], [5.51, 6.82, 7.14], [12.06, 1.43, 0.97], [2.82, 13.45, 0.95], [5.31, 2.08, 12.87], [14.37, 3.19, 3.88], [10.35, 3.93, 3.26]]}}, "density": {"method": "The volume that VASP's r²SCAN+rVV10 gave after the learned potential's quench.", "known_error": "It was about 4% under the measured density in 32 chalcogenide glasses and films.", "g_per_cm3": 4.96}, "thermal_conductivity": {"method": "Calculated by the harmonic theory of Allen and Feldman, in r²SCAN+rVV10 without spin, by our plane-wave PAW DFT code. That relaxed the cell's atoms again at its volume, to 0.003 eV/Å, and found its force constants by perturbation theory, at 420 eV and Γ. They were interpolated to 4×4×4 wavevectors, with the long-ranged forces of the Born charges. A mode's diffusivity sums its couplings to the others by the heat flux, and we gave that sum's delta function a Gaussian's standard deviation of 0.4 meV, which is four spacings of the lower half of the modes. The modes have Bose–Einstein statistics, and the structure is frozen at every temperature. Anharmonicity, the long free paths of sound waves, any electrons' heat and a film's interfaces are left out.", "known_error": "It usually reads low, and it failed its check on changes. For about 35 chalcogenide glasses and films at room temperature, it gave a median of about 0.75 of the measured value, and 0.6 to 1.15 for eight in ten. Most bulk selenides read about 0.7, as did Ge₂Sb₂Te₅, the best-measured film, while one laboratory's films and two Te-rich glasses mostly read high. It followed the changes among bulk Ge–Ga–Se glasses, but among like tellurides it did worse than assuming none. Other temperatures are unchecked, and many such glasses soften or crystallise below 600 K.", "at_300_k_w_per_m_k": 0.147, "along_x_y_and_z_at_300_k_w_per_m_k": [0.151, 0.149, 0.14], "by_temperature_w_per_m_k": {"100 K": 0.134, "150 K": 0.141, "200 K": 0.144, "250 K": 0.146, "300 K": 0.147, "400 K": 0.147, "500 K": 0.148, "600 K": 0.148}}, "dielectric_response": {"method": "Perturbation theory in r²SCAN+rVV10 by our DFT code, on one shifted k-point, with the ions' part from the harmonic modes at Γ. One soft mode can dominate that part in a cell.", "known_error": "These weren't checked against measurements, and defect levels in a quenched cell's gap can inflate them. In 99 chalcogenide cells the electronic constant was a median 6% above that of a method in VASP, and the static one 9%. In this cell, the program warned that the k-points may be too few for this response.", "electronic_dielectric_constant": 11.9, "static_dielectric_constant": 16.2, "mean_born_charges_e": {"Ga": 2.11, "Sb": 1.07, "Si": 0.39, "Te": -1.6}}, "run_times": ["r²SCAN+rVV10 relaxation, perturbation theory with a field and Allen–Feldman sums in our DFT code (102 atoms): 3,328 s on 16 vCPUs (AMD EPYC)."]}